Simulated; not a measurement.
{"formula": "C25H35NO4", "space_group": "P1", "property": "orbital make-up of the electronic states", "method": {"name": "r²SCAN+rVV10, with Löwdin's projections of the states", "program": "our DFT code", "known_error": "In our tests on 61 crystals, our DFT code and VASP agreed within 0.05 eV on a centre and 1 point on a share nine times in ten, but another choice of orbitals often changes a share by 10 to 60% of itself, and typically moves a centre by 0.1 eV, or by 0.3 for an early metal's d and 0.7 for a metal's p."}, "notes": ["Our DFT code projects the states on free atoms' orbitals, made orthogonal by Löwdin's method, and our own script averages over energy, so counts and shares are approximate.", "A shell's centre is the mean energy of the middle 80% of its filled states, over all its element's atoms, and its marks are the means around their 10% and 90% points. Its count includes its share of the bonds, so a formally empty shell has one too.", "Energies are from the valence-band top, and states are counted down to −12 eV. A shell may have gaps between its marks, so its centre is a mean and needn't be a level. Weight in a distant band can pull a mark far out, and the centre too.", "The shares of the highest filled and the lowest empty state are means over any states that are degenerate with them. Those within 0.3 eV can differ, since a flatter band nearby can outweigh that state.", "The rest of the states lies in shells that aren't named, such as most elements' outer s, or in no orbital, as between the atoms.", "The remaining notes are on the crystal's structure and ground state.", "In a crystal of molecules, the gap in r²SCAN+rVV10 was typically 35 to 45% narrower than by G₀W₀ in our tests."], "caution": "Some of these results are doubtful; see the notes after them.", "values": {"filled_shells": {"C 2p": {"electrons_per_atom": 2.9, "centre_eV": -4.98, "lower_mark_eV": -9.2, "upper_mark_eV": -1.9}, "H 1s": {"electrons_per_atom": 0.7, "centre_eV": -5.24, "lower_mark_eV": -9.7, "upper_mark_eV": -2.5}, "O 2p": {"electrons_per_atom": 4.6, "centre_eV": -4.2, "lower_mark_eV": -9.0, "upper_mark_eV": -1.3}, "N 2p": {"electrons_per_atom": 3.4, "centre_eV": -5.48, "lower_mark_eV": -10.9, "upper_mark_eV": -0.1}}, "shares_within_0.3_eV_of_the_valence_band_top_percent": {"C 2p": 46, "N 2p": 32, "O 2p": 13, "H 1s": 8, "the rest": 2}, "shares_within_0.3_eV_of_the_conduction_band_bottom_percent": {"C 2p": 63, "O 2p": 15, "N 2p": 11, "H 1s": 5, "the rest": 7}, "shares_of_the_highest_filled_state_percent": {"C 2p": 46, "N 2p": 32, "O 2p": 13, "H 1s": 8, "the rest": 2}, "shares_of_the_lowest_empty_state_percent": {"C 2p": 61, "O 2p": 15, "N 2p": 11, "H 1s": 6, "the rest": 7}}, "structure": {"cell": {"a": 7.763, "b": 7.785, "c": 9.89, "alpha": 91.95, "beta": 106.73, "gamma": 106.75}, "sites": [["C", "1a", 0, 0, 0], ["C", "1a", 0.0046, 0.0072, 0.1529], ["C", "1a", -0.0003, 0.026, 0.4339], ["C", "1a", 0.0232, 0.6363, 0.6418], ["C", "1a", 0.1345, 0.1498, 0.2535], ["C", "1a", 0.1327, 0.1581, 0.3936], ["C", "1a", 0.1085, 0.5339, 0.5577], ["C", "1a", 0.1301, 0.8963, 0.97], ["C", "1a", 0.1815, 0.7697, 0.7616], ["C", "1a", 0.2318, 0.6903, 0.1081], ["C", "1a", 0.2549, 0.6601, 0.502], ["C", "1a", 0.3378, 0.9775, 0.0577], ["C", "1a", 0.3376, 0.891, 0.7116], ["C", "1a", 0.3851, 0.2793, 0.9653], ["C", "1a", 0.3908, 0.8498, 0.1369], ["C", "1a", 0.4164, 0.7857, 0.6241], ["C", "1a", 0.5737, 0.4122, 0.9672], ["C", "1a", 0.5614, 0.9145, 0.5685], ["C", "1a", 0.6448, 0.2091, 0.1341], ["C", "1a", 0.7044, 0.4085, 0.1156], ["C", "1a", 0.6871, 0.4219, 0.5716], ["C", "1a", 0.8693, 0.509, 0.6943], ["C", "1a", 0.876, 0.8718, 0.1945], ["C", "1a", 0.8731, 0.8817, 0.334], ["C", "1a", 0.9355, 0.3643, 0.7752], ["H", "1a", -0.0046, 0.0348, 0.5425], ["H", "1a", -0.0041, 0.4412, 0.4698], ["H", "1a", 0.051, 0.1381, 0.9754], ["H", "1a", 0.066, 0.4232, 0.863], ["H", "1a", 0.1766, 0.4495, 0.6272], ["H", "1a", 0.2328, 0.2582, 0.2221], ["H", "1a", 0.2336, 0.2701, 0.4706], ["H", "1a", 0.1885, 0.7421, 0.4287], ["H", "1a", 0.2429, 0.6953, 0.8443], ["H", "1a", 0.2796, 0.9837, 0.6455], ["H", "1a", 0.3106, 0.3477, 1.0161], ["H", "1a", 0.2925, 0.2151, 0.8592], ["H", "1a", 0.3096, 0.5826, 0.4397], ["H", "1a", 0.4522, 0.9728, 0.8041], ["H", "1a", 0.4859, 0.7018, 0.6939], ["H", "1a", 0.5282, 0.861, 0.209], ["H", "1a", 0.4922, -0.0117, 0.4892], ["H", "1a", 0.5626, 0.5463, 0.9473], ["H", "1a", 0.5762, 0.3399, 0.6113], ["H", "1a", 0.6304, 0.8406, 0.5167], ["H", "1a", 0.6243, 0.3637, 0.8856], ["H", "1a", 0.6656, 0.184, 0.245], ["H", "1a", 0.634, 0.5238, 0.515], ["H", "1a", 0.6748, 0.4865, 0.1955], ["H", "1a", 0.6703, 1.0145, 0.6533], ["H", "1a", 0.7191, 0.1344, 0.0888], ["H", "1a", 0.7075, 0.332, 0.4944], ["H", "1a", 0.7709, 0.7759, 0.3646], ["H", "1a", 0.7755, 0.7625, 0.1153], ["H", "1a", 0.8545, 0.4616, 0.1261], ["H", "1a", 0.8216, 0.8866, 0.8176], ["H", "1a", 0.8295, 0.2875, 0.8213], ["H", "1a", 0.8365, 0.5927, 0.7686], ["H", "1a", 0.9583, 0.2673, 0.7049], ["H", "1a", 0.9552, 0.7188, 0.5703], ["O", "1a", 0.0762, 0.7196, 0.0105], ["O", "1a", 0.0973, 0.8849, 0.8227], ["O", "1a", 0.2142, 0.5436, 0.1507], ["O", "1a", 0.8122, 0.9139, 0.9109], ["N", "1a", 0.4425, 0.1437, 0.0526]], "relaxed_in": "r²SCAN+rVV10", "starting_structure": "a measured one from the Crystallography Open Database"}, "ground_state": {"method": "r²SCAN+rVV10", "program": "our DFT code", "energy_above_hull_meV_per_atom": 133, "magnetic_order": "none"}, "notes_on_the_results": {"notes": ["What a shell has below the lowest energy that is counted, as in the 2s bands of N, O and F, is left out, so its count can be short. That limit may run through a band here, so the marks and centres of N 2p may depend on it.", "The remaining notes are on the crystal's structure and ground state.", "Its volume ends 8% smaller than in the measured structure from which it began. The calculation leaves out thermal and zero-point expansion."]}, "run_times": {"this_property": ["Our DFT code, r²SCAN+rVV10 single point with density of states (65 atoms, 48 k-points, 384-point k-mesh for the density of states): 3.9 min on 16 vCPUs (AMD EPYC)."]}}